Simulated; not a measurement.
{"formula": "Y4SiSe3", "space_group": "Pm-3m", "property": "relaxed structure and formation energy", "method": {"name": "r²SCAN", "program": "dft", "known_error": "On compounds other than oxides and halides in our tests, it missed measured formation enthalpies by 0.06 eV per atom and volumes by 1.6% on average. Its competing phases and elements may have used any of our builds. Put on one zero, their energies agreed within 0.13 meV per atom in nine of ten, but about one magnetic run in fifty ended in another state."}, "notes": ["A learned potential took the relaxation's first steps, and DFT finished it. No distortion of lower symmetry was looked for, except any that an order of spins or orbitals brings, so the crystal may be unstable against one.", "The hull is built from a list of measured and predicted phases of these elements, in the same method. Most of those were relaxed by a learned potential and then loosely by DFT, which in a few left the potential's cell as it was.", "In our tests the cohesive energies of 22 transition metals missed by 0.4 eV per atom on average, and a compound carries its elements' errors in proportion.", "The states at the Fermi level are averaged over about 0.1 eV.", "A label such as Y1 counts that element's sites, in the structure's order.", "The formation energy is relative to hcp Y (ferromagnetic in r²SCAN, unlike the real metal; the moments lower that metal by about 40 meV per Y atom), diamond Si and trigonal Se."], "values": {"formation_energy_eV_per_atom": -1.816, "energy_above_hull_meV_per_atom": 19, "cohesive_energy_eV_per_atom": 5.41, "band_gap_eV": 0.0, "states_at_fermi_level_per_eV_per_atom": 0.32, "unenhanced_sommerfeld_coefficient_mJ_per_K2_per_mol_of_atoms": 0.74, "density_g_per_cm3": 5.32, "volume_Å3_per_atom": 24.21, "magnetic_order": "none", "dimensions_of_bonding": 3, "is_polar": false, "nearest_neighbours_Å": {"Y–Se": 2.89, "Y–Si": 2.89}, "neighbours": {"Y1": "6 Se at 2.89 Å [YSe₆ octahedron]", "Y2": "2 Si at 2.89 Å and 4 Se at 2.89 Å", "Si": "6 Y at 2.89 Å [octahedron]", "Se": "6 Y at 2.89 Å"}, "lowest_mixture_of_other_formulas": [{"formula": "Y10Si3Se7", "space_group": "C2/m", "share_of_atoms": 0.625, "formation_energy_eV_per_atom": -1.788, "structure_is_by_analogy": true}, {"formula": "Y6SiSe5", "space_group": "C2/m", "share_of_atoms": 0.375, "formation_energy_eV_per_atom": -1.91, "structure_is_from": "Alexandria"}], "energy_above_that_mixture_meV_per_atom": 17}, "structure": {"cell": {"a": 5.786}, "sites": [["Y", "1a", 0, 0, 0], ["Y", "3c", 0, 0.5, 0.5], ["Si", "1b", 0.5, 0.5, 0.5], ["Se", "3d", 0.5, 0, 0]], "relaxed_in": "r²SCAN", "before_relaxation": {"source": "a calculated one from the Alexandria database", "space_group": "Pm-3m", "cell": {"a": 5.794}, "sites": [["Y", "1a", 0, 0, 0], ["Y", "3c", 0, 0.5, 0.5], ["Si", "1b", 0.5, 0.5, 0.5], ["Se", "3d", 0.5, 0, 0]]}}, "notes_on_the_results": {"notes": ["Through its 6 Se, Y1 shares edges with 12 Y, and corners with 6 Y (Y–Se–Y 180°). Through its 4 Se, Y2 shares edges with 4 Y, and corners with 12 Y (Y–Se–Y 90 to 180°). That count leaves out Si.", "The crystal lies 19 meV per atom above another structure of this formula, one built by analogy with a form of Y₄SiS₃, in space group I4/mmm. That structure has a formation energy of −1.835 eV per atom and 24.3 Å³ per atom, and is listed with 8 atoms in its primitive cell. On its own mesh of k-points, that structure's gap is zero in r²SCAN.", "No lower state came from starting with parallel or opposed spins."]}, "run_times": {"relaxation_and_ground_state": ["The learned potential PET-MAD, first guess at the structure, which DFT may not use (8 atoms): 8 s on 4 vCPUs (AMD EPYC).", "r²SCAN single point, 7 runs: from 7 s (8 atoms, 54 k-points, spin-polarised) to 35 s (16 atoms, 128 k-points, spin-polarised, light settings) on 4 vCPUs (Intel Xeon), summing to 98 s.", "r²SCAN single point (16 atoms, 128 k-points, spin-polarised, light settings): 9 s on 16 vCPUs (AMD EPYC).", "r²SCAN relaxation (8 atoms, 256 k-points, 3 steps): 9 s on 4 vCPUs (Intel Xeon).", "r²SCAN single point with band energies (8 atoms, 256 k-points, bands at 55 k-points): 23 s on 4 vCPUs (Intel Xeon).", "Together these used 12 vCPU-minutes."]}}